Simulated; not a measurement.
{"formula": "LiCr(CO3)(SO4)", "space_group": "P2_1", "property": "magnetic ground state among collinear orders", "method": {"name": "r²SCAN+U (U = 1 eV on Cr)", "program": "dft", "known_error": "On oxides and halides with a U in our tests, it told rightly whether a magnet has a net moment or is an antiferromagnet in 158 of 184, missed measured ordered moments by 0.3 μB on average, and gave an order to 10 of 11 that really have none. Its competing phases and elements may have used any of our builds. Put on one zero, their energies agreed within 0.13 meV per atom in nine of ten, but about one magnetic run in fifty ended in another state."}, "notes": ["The moments are spins alone, and a site's is that within a sphere whose radius is about 0.4 of its atom's shortest bond.", "In our tests on oxides, the gap in r²SCAN with a U missed measured ones by 0.5 eV on average, and was about as often too wide as too narrow."], "caution": "Some of these results are doubtful; see the notes after them.", "structure": {"cell": {"a": 5.13, "b": 6.281, "c": 9.356, "beta": 93.28}, "sites": [["Li", "2a", 0.2519, 0, 0.3753], ["Cr", "2a", 0.218, 0.658, 0.8483], ["C", "2a", 0.2772, 0.6943, 0.599], ["S", "2a", 0.2728, 0.1583, 0.9294], ["O", "2a", 0.0494, 0.6696, 0.6542], ["O", "2a", 0.129, 0.1569, 0.061], ["O", "2a", 0.2024, 0.344, 0.8387], ["O", "2a", 0.2077, 0.9726, 0.8391], ["O", "2a", 0.3115, 0.7458, 0.4749], ["O", "2a", 0.4434, 0.6619, 0.0302], ["O", "2a", 0.4674, 0.6616, 0.6976]], "relaxed_in": "r²SCAN+U (U = 1 eV on Cr)", "starting_structure": "a calculated one from the Materials Project"}, "values": {"magnetic_order": "antiferromagnetic", "kind_of_order_is_decided_in_this_method": true, "net_moment_μB_per_formula_unit": 0.0, "site_moments_μB": {"Cr": [2.45, -2.45]}, "list_of_orders": [{"order": "spins opposed in half of the Cr–Cr pairs at 4.86 Å, half at 5.03 Å, none at 5.13 Å and half at 7.46 Å", "energy_meV_per_magnetic_atom": -2.2}, {"order": "spins opposed in all of the Cr–Cr pairs at 4.86 Å, all at 5.03 Å, none at 5.13 Å and none at 7.46 Å", "energy_meV_per_magnetic_atom": -2.0}, {"order": "the ground state's order (spins opposed in all of the Cr–Cr pairs at 4.86 Å, all at 5.03 Å, none at 5.13 Å and all at 7.46 Å)", "energy_meV_per_magnetic_atom": -2.0}, {"order": "spins opposed in half of the Cr–Cr pairs at 4.86 Å, half at 5.03 Å, all at 5.13 Å and half at 7.46 Å", "energy_meV_per_magnetic_atom": -1.9}, {"order": "parallel spins", "energy_meV_per_magnetic_atom": 0}]}, "ground_state": {"method": "r²SCAN+U", "program": "dft", "energy_above_hull_meV_per_atom": 64}, "notes_on_the_results": {"notes": ["By their coarse meshes of k-points, the list's energies can be several meV off.", "Spins are opposed in all of the Cr–Cr pairs at 4.86 Å and in all at 5.03 Å. The spins form alternating (010) layers, 3.1 Å apart.", "This is the lowest state found from 11 collinear starts. The list's distances and energies, per Cr, are from rougher runs with fewer k-points, on the structure relaxed from parallel spins. With the full k-points, and relaxed only where that promised a gain, this state lies 2.0 meV per Cr below parallel spins. Relaxing this order promised next to no gain, so its structure is the one to which the parallel start relaxed. The order that is lowest in the list has no final run to set against this one, so the pattern of the opposed spins is in doubt. The list leaves out further states, from −1.1 up."]}}